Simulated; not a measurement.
{"formula": "AuSb2P", "space_group": "Cm", "property": "Mössbauer parameters", "of": {"nucleus": "121Sb"}, "method": {"name": "r²SCAN", "program": "dft", "known_error": "In our tests its isomer shifts missed 16 measured ones by 0.5 mm/s on average, and its quadrupole couplings missed 83 measured ones of various elements, three of them Sb's, by 10% in the median."}, "notes": ["The parameters are for atoms at rest. Velocities are for the γ ray of 37.13 keV. The coupling is eQVzz, for the ground level's tabulated quadrupole moment Q of −543 mb (Stone, IAEA, INDC(NDS)-0833, 2021). A site's number counts its element's sites in the structure's order.", "The isomer shift is against InSb, from the density at the nucleus by a straight line that is fitted to the measured shifts of 16 sites. In our tests that line put InSb itself at +0.47 mm/s, and not at zero. How well it ranks similar crystals hasn't been tested.", "Spin–orbit coupling is left out, which can move the gradients at and beside Au and Sb. In our tests it moved some heavy elements' by next to nothing, and Bi's in Bi₂Se₃ by over half."], "values": {"sites": {"Sb1": {"isomer_shift_mm_per_s": -2.2, "quadrupole_coupling_mm_per_s": 5.59, "Vzz_1e21_V_per_m2": -12.8, "asymmetry": 0.64, "Vzz_axis": "towards a neighbouring Au"}, "Sb2": {"isomer_shift_mm_per_s": -2.89, "quadrupole_coupling_mm_per_s": 4.76, "Vzz_1e21_V_per_m2": -10.9, "asymmetry": 0.18, "Vzz_axis": "along c"}}, "mean_isomer_shift_mm_per_s": -2.55}, "structure": {"cell": {"a": 11.898, "b": 3.811, "c": 4.343, "beta": 109.94}, "sites": [["Au", "2a", 0, 0, 0], ["Sb", "2a", 0.2469, 0, 0.1842], ["Sb", "2a", 0.5154, 0, 0.5165], ["P", "2a", 0.7747, 0, 0.8176]], "relaxed_in": "r²SCAN", "starting_structure": "a calculated one from the Alexandria database"}, "ground_state": {"method": "r²SCAN", "program": "dft", "energy_above_hull_meV_per_atom": 118, "magnetic_order": "none"}, "notes_on_the_results": {"notes": ["By Löwdin's projections, Sb1's valence shell holds 1.74 s and 3.00 p electrons, of which the p orbital along the axis of Vzz holds 1.15 electrons, and the two across it 0.92 each on average; Sb2's valence shell holds 1.85 s and 3.28 p electrons, of which the p orbital along the axis of Vzz holds 1.23 electrons, and the two across it 1.03 each on average. These counts move charge from anions to cations, so they compare only between sites with like neighbours, and to about 0.03 electron. In our tests such counts followed large changes of a gradient, but not always those of about 10%. In a few test crystals an s electron was worth about −19 mm/s of shift, and a p electron +1."]}, "run_times": {"this_property": ["r²SCAN single point with electric field gradients, 2 runs (4 atoms): 36 s (11,979 k-points) and 38 s (4,608 k-points) on 16 vCPUs.", "r²SCAN single point (4 atoms, 2,700 k-points): 73 s on 16 vCPUs (Intel Xeon).", "Together these used 39 vCPU-minutes."]}}